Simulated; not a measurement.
{"formula": "Cu2ZnGeSe4", "space_group": "I-4", "property": "refractive index and optical absorption", "method": {"name": "r²SCAN by independent particles, moved to HSE06's gap, without excitons, local fields, phonons or spin–orbit coupling", "program": "dft", "known_error": "In our tests on 54 crystals with direct gaps over 1.2 eV, it missed the refractive index measured below the gap by 3% on average, while Abbe numbers were about a quarter too high, and absorption near the edge was often only half the measured."}, "notes": ["The onsets share the error of HSE06's gap. In our tests on 80 compounds of Cu or Ag, HSE06 missed the measured gap by 0.35 eV on average, and was usually too narrow.", "The remaining notes are on the crystal's structure and ground state.", "r²SCAN puts Cu's and Ag's filled d levels too high, so such a compound's gap is typically 0.6 to 1.1 eV too narrow, and can close."], "caution": "Some of these results are doubtful; see the notes after them.", "structure": {"cell": {"a": 5.599, "c": 11.109}, "sites": [["Cu", "2a", 0, 0, 0], ["Cu", "2c", 0, 0.5, 0.25], ["Zn", "2b", 0, 0, 0.5], ["Ge", "2d", 0, 0.5, 0.75], ["Se", "8g", 0.2462, 0.2452, 0.1256]], "relaxed_in": "r²SCAN", "starting_structure": "a calculated one from the Open Quantum Materials Database"}, "values": {"refractive_index_at_long_wavelengths": 3.09, "electronic_permittivity": 9.53, "refractive_index_at_589_nm": 4.03, "refractive_index_at_589_nm_by_polarisation": {"across c": 4.16, "along c": 3.74}, "birefringence_at_long_wavelengths": 0.002, "birefringence_at_589_nm": 0.419, "abbe_number": null, "onset_of_direct_absorption_at_1_per_μm_eV": 1.12, "onset_above_band_gap_eV": 0.07, "onset_of_direct_absorption_at_10_per_μm_eV": 1.89, "direct_absorption_at_589_nm_per_μm": 21, "efficiency_of_an_ideal_solar_cell_0.5_μm_thick_by_direct_absorption_percent": 30.5}, "ground_state": {"method": "r²SCAN", "program": "dft", "energy_above_hull_meV_per_atom": 3, "magnetic_order": "none"}, "notes_on_the_results": {"notes": ["Every transition is moved up by 0.74 eV, which makes the least direct gap 1.05 eV, as in HSE06. That is also its band gap.", "The transition across r²SCAN's least direct gap, at Γ, is allowed: its Kane energy 2|p|²/m is 1.81 eV, as a mean over polarisations (0.00 across c and 5.4 along c). Another strong transition lies only 0.08 eV higher, and isn't counted.", "Some polarisation reaches 1 per μm at 1.07 eV, and at 1.15 eV all of them do, a spread of 0.08 eV. By axis, it is first reached at 1.15 eV across c and 1.07 eV along c.", "Up to 8 eV, the mean ε₂, smoothed, has peaks of 11 at 2.2 eV, 8.7 at 5.2 eV and 9.7 at 6.8 eV.", "Light of 589 nm lies above the direct gap, so the index there is the real part of a complex one, which we haven't tested and which can change fast with the wavelength. The mean index doesn't rise from 656 nm to 486, where it is 3.66 and 2.58, so it has no Abbe number.", "Sunlight (AM1.5G) offers 45.5 mA/cm² above the band gap of 1.05 eV, of which a film 500 nm thick on a mirror, with no reflection at its front, absorbs 43.5. With only the radiative loss of a perfect absorber with that gap, a film's efficiency would be 30.5%. That is as uncertain as the absorption near the edge.", "The shift exceeds the gap that it corrects, so the strength of the absorption near the edge is uncertain.", "Spin–orbit coupling, which is left out, narrows the least direct gap by 0.07 eV, and may move the onsets by as much."]}, "run_times": {"this_property": ["HSE06 single point with band energies (8 atoms, 5×5×5 k-mesh, bands at 1 k-point): 38 s on 16 vCPUs (AMD EPYC).", "r²SCAN single point with independent-particle optics, 2 runs (8 atoms, 200 k-points): 29 s (1 k-point for the optics, 11 empty bands) and 6.2 min (34 empty bands) on 4 vCPUs (AMD EPYC).", "Together these used 37 vCPU-minutes."]}}